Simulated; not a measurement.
{"formula": "C30H41KO6Si", "space_group": "R3m", "property": "orbital make-up of the electronic states", "method": {"name": "r²SCAN+rVV10, with Löwdin's projections of the states", "program": "our DFT code", "known_error": "In our tests on 61 crystals, our DFT code and VASP agreed within 0.05 eV on a centre and 1 point on a share nine times in ten, but another choice of orbitals often changes a share by 10 to 60% of itself, and typically moves a centre by 0.1 eV, or by 0.3 for an early metal's d and 0.7 for a metal's p."}, "notes": ["Our DFT code projects the states on free atoms' orbitals, made orthogonal by Löwdin's method, and our own script averages over energy, so counts and shares are approximate.", "A shell's centre is the mean energy of the middle 80% of its filled states, over all its element's atoms, and its marks are the means around their 10% and 90% points. Its count includes its share of the bonds, so a formally empty shell has one too.", "Energies are from the valence-band top, and states are counted down to −12 eV, or −17 for K 3p. A shell may have gaps between its marks, so its centre is a mean and needn't be a level. Weight in a distant band can pull a mark far out, and the centre too.", "The shares of the highest filled and the lowest empty state are means over any states that are degenerate with them. Those within 0.3 eV can differ, since a flatter band nearby can outweigh that state.", "The rest of the states lies in shells that aren't named, such as most elements' outer s, or in no orbital, as between the atoms. Most metals' empty p shells aren't projected on, so their neighbours' counts and shares take in part of that weight.", "The remaining notes are on the crystal's structure and ground state.", "In a crystal of molecules, the gap in r²SCAN+rVV10 was typically 35 to 45% narrower than by G₀W₀ in our tests."], "caution": "Some of these results are doubtful; see the notes after them.", "values": {"filled_shells": {"K 3p": {"electrons_per_atom": 6.0, "centre_eV": -13.17, "lower_mark_eV": -13.2, "upper_mark_eV": -13.0}, "H 1s": {"electrons_per_atom": 0.7, "centre_eV": -6.16, "lower_mark_eV": -10.8, "upper_mark_eV": -2.1}, "Si 3p": {"electrons_per_atom": 2.1, "centre_eV": -3.01, "lower_mark_eV": -7.0, "upper_mark_eV": -2.3}, "C 2p": {"electrons_per_atom": 2.9, "centre_eV": -5.82, "lower_mark_eV": -10.0, "upper_mark_eV": -2.0}, "O 2p": {"electrons_per_atom": 4.4, "centre_eV": -5.19, "lower_mark_eV": -9.9, "upper_mark_eV": -2.2}}, "shares_within_0.3_eV_of_the_valence_band_top_percent": {"H 1s": 64, "C 2p": 23, "the rest": 12}, "shares_within_0.3_eV_of_the_conduction_band_bottom_percent": {"C 2p": 85, "Si 3p": 2, "H 1s": 2, "the rest": 11}, "shares_of_the_highest_filled_state_percent": {"H 1s": 64, "C 2p": 23, "the rest": 12}, "shares_of_the_lowest_empty_state_percent": {"C 2p": 82, "Si 3p": 4, "H 1s": 3, "the rest": 11}}, "structure": {"cell": {"a": 14.141, "c": 13.601}, "sites": [["K", "3a", 0, 0, 0.0002], ["H", "3a", 0, 0, 0.1959], ["H", "3a", 0, 0, 0.4301], ["H", "9b", 0.0848, 0.9152, 0.1541], ["H", "9b", 0.0891, 0.9109, 0.4679], ["H", "9b", 0.1854, 0.8146, 0.1476], ["H", "9b", 0.1905, 0.8095, 0.463], ["H", "9b", 0.2388, 0.7612, 0.3026], ["H", "18c", 0.0299, 0.4339, 0.2978], ["H", "18c", 0.0499, 0.2717, 0.8641], ["H", "18c", 0.0982, 0.3655, 0.9643], ["H", "18c", 0.1063, 0.3896, 0.7366], ["Si", "3a", 0, 0, 0.314], ["C", "9b", 0.0791, 0.9209, 0.3113], ["C", "9b", 0.1077, 0.8923, 0.2223], ["C", "9b", 0.1103, 0.8897, 0.3976], ["C", "9b", 0.1645, 0.8355, 0.2181], ["C", "9b", 0.1672, 0.8328, 0.3951], ["C", "9b", 0.1945, 0.8055, 0.3051], ["C", "18c", 0.0561, 0.2786, 0.9447], ["C", "18c", 0.1112, 0.3886, 0.656], ["O", "9b", 0.1139, 0.8861, 0.9807], ["O", "9b", 0.2223, 0.7777, 0.6257]], "relaxed_in": "r²SCAN+rVV10", "starting_structure": "a measured one from the Crystallography Open Database"}, "ground_state": {"method": "r²SCAN+rVV10", "program": "our DFT code", "energy_above_hull_meV_per_atom": 255, "magnetic_order": "none"}, "notes_on_the_results": {"notes": ["What a shell has below the lowest energy that is counted, as in the 2s bands of N, O and F, is left out, so its count can be short. That limit may run through a band here, so the marks and centres of H 1s may depend on it.", "The highest energy at which K 3p holds most of the states is −13.15 eV, and the next band begins 1.15 eV above that."]}, "run_times": {"this_property": ["Our DFT code, r²SCAN+rVV10 single point with density of states (79 atoms, 3×3×3 k-mesh, 6×6×6 k-mesh for the density of states): 4.0 min on 16 vCPUs (Intel Xeon)."]}}